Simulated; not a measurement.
{"material": "amorphous SiO₂/largely crystalline HfO₂ with an oxide layer of 75% Ga and 25% Nd", "family": "dipole layers between amorphous silica and largely crystalline hafnia", "design": {"dopant": "Ga", "codopant": "Nd", "share": 25}, "added_cations_1e14_per_cm2": {"Ga": 5.44, "Nd": 1.81}, "method": "Learned potentials made this structure. NEP89 quenched the two films, and PET-MAD relaxed them, and then, with every mass set to 25 u, melted the middle of the stack at 5000 K, held it at 3200 K for 4.5 ps, cooled it to 1400 K in 9 ps and then to 100 K, and relaxed it. r²SCAN in our DFT code at 500 eV (PAW, Γ point, dipole correction) then relaxed it for up to 12 steps, towards 0.12 eV/Å. Atoms tagged 0 stayed where the potentials put them, and those tagged 2 moved as one body. The undoped stacks' and crystalline oxides' values were calculated beforehand in our DFT code, with the same PAW files. A threshold shift is the vacuum step of a blank, which is the same stack with a layer of HfO₂, less this stack's. The learned potential is poor for open 4f shells, so it melted La in place of Nd, and only the DFT relaxation tells the two apart. There Nd is trivalent, with its 4f electrons held in the core, so their levels are left out of the gap.", "check_against_measurements": "This method missed its check: for six elements, differences between mean shifts were 0.32 V off, where 0.25 was allowed and predicting no change gives 0.44. That supports a large change's direction, and not its size. The other quantities are unchecked. No measured shift was compared for Ga. No measured shift was compared for Nd.", "limits": "There is no silicon channel, gate metal or fixed charge, and the layer was put at the interface by hand. The potentials have no explicit long-range electrostatics. PET-MAD's energies favour large dipoles more than r²SCAN's do, so it probably exaggerates differences between layers. The slab's free faces can set its gap. The melt's height is fixed by an assumed volume for each oxide, which the added thickness mostly repeats.", "note": "This is one small glass. Its step scatters from glass to glass by 0.6 to 1.2 V, depending on the layer, so only the mean of many is a prediction. A state's shares are as our DFT code divides it among the atoms, and another division would give other shares.", "caution": "Some of these results are doubtful; see the notes after them.", "zero_of_the_shifts": "The blank only adds HfO₂ to HfO₂, which should shift nothing, yet its vacuum step lies 0.26 ± 0.05 V from that of the stack with no layer, for an unknown cause. So the zero of these shifts is unsure by about that much, and those from the blank were mostly more negative than the measured ones. This layer's mean shift is negative from the blank and positive from the stack with no layer, so the calculation doesn't show which way it moves a threshold.", "threshold_shift_of_all_cells_V": {"mean": -0.177, "standard_error": 0.075, "cells": 128, "mean_from_the_stack_with_no_layer": 0.088}, "r2SCAN": {"vacuum_step_hafnia_less_silica_eV": -1.36, "slab_gap_eV": 3.818, "highest_filled_state_shares": {"O": 0.94, "Si": 0.0, "Hf": 0.01, "Nd": 0.0, "Ga": 0.04}, "lowest_empty_state_shares": {"O": 0.56, "Si": 0.04, "Hf": 0.06, "Nd": 0.13, "Ga": 0.2}, "threshold_shift_V": -0.329, "largest_force_left_eV_per_angstrom": 0.078, "dopants": {"Ga": {"effective_coordination_number": 3.67, "oxygen_bond_angstrom": 1.843, "share_of_its_oxygens_on_Si": 0.5, "share_of_its_oxygens_on_Hf": 0.39}, "Nd": {"effective_coordination_number": 5.01, "oxygen_bond_angstrom": 2.391, "share_of_its_oxygens_on_Si": 0.4, "share_of_its_oxygens_on_Hf": 0.5}}, "Si_O_Si_bridges": 42, "oxygens_on_one_Si": 12, "O_O_bonds": 0}, "structure_from_the_learned_potentials": {"cell_angstrom": [10.5, 10.5, 29.0], "elements": "O O O O O O O O O Si O O Si Si O Si Si Si O O O O O O O Si O O O O O Si O O O O O O O O O O Si Si Si O Si O O O Si O O O Si Si O O Si Si Si O Si O Si Si O O Si O Si Si O Hf O O O O O O O Hf Hf O O O Hf Hf O Hf O O O Hf Hf O Hf O O O Hf O O O O O O Hf O O O O Hf O O Hf O Hf Hf O O O O Hf O Hf O O O O O Hf O Hf Hf O Hf Hf O Hf O Hf O O O Nd Ga Nd O O O O O O Ga Ga Ga O O Ga Ga O O O", "tags": "10010001001010111010110111011000110111100011001000000010111011111011000022212112122111212112221111111212121121222111112212211211122222122122212211111111111111111111", "positions_angstrom": [[2.162, 2.368, 10.521], [7.977, 2.748, 6.965], [0.426, 9.484, 7.547], [5.104, 10.225, 13.945], [2.584, 2.646, 5.837], [4.185, 0.449, 6.298], [9.515, 9.741, 5.36], [1.544, 5.722, 9.907], [2.039, 4.202, 7.864], [7.746, 1.691, 8.16], [2.037, 7.682, 11.501], [6.371, 1.012, 7.703], [2.561, 1.085, 9.629], [0.568, 9.525, 5.921], [0.17, 8.873, 16.421], [5.33, 5.091, 9.785], [1.479, 6.136, 11.467], [9.56, 9.828, 8.335], [6.427, 10.294, 10.381], [1.297, 8.131, 5.423], [8.522, 6.189, 10.189], [4.18, 0.848, 9.667], [8.597, 4.931, 5.723], [8.632, 8.149, 11.926], [7.569, 2.082, 9.744], [5.374, 3.201, 12.286], [0.085, 3.268, 6.335], [8.028, 5.657, 12.685], [5.747, 6.332, 10.722], [8.351, 9.051, 7.579], [9.152, 0.88, 8.165], [5.559, 10.349, 6.956], [5.053, 3.869, 10.849], [10.438, 6.114, 11.921], [2.138, 6.81, 7.599], [1.933, 10.239, 10.366], [9.64, 9.347, 9.849], [6.097, 4.139, 13.499], [2.761, 9.669, 12.972], [9.245, 4.48, 8.307], [2.243, 1.184, 7.99], [7.773, 6.522, 7.674], [8.923, 6.561, 11.691], [4.005, 9.079, 13.869], [9.147, 3.828, 6.799], [1.614, 5.299, 5.54], [7.582, 4.757, 13.916], [8.038, 7.598, 5.338], [1.598, 0.23, 5.588], [6.657, 4.666, 8.934], [1.607, 3.85, 6.345], [4.051, 5.562, 8.857], [10.165, 6.702, 6.703], [6.602, 9.758, 5.817], [7.205, 1.079, 10.968], [1.216, 6.734, 6.264], [0.266, 9.639, 12.184], [6.415, 1.949, 12.102], [5.001, 9.953, 9.677], [2.69, 1.112, 6.42], [3.785, 7.183, 16.215], [2.346, 5.04, 12.268], [9.351, 9.519, 11.416], [4.234, 8.886, 10.57], [1.813, 9.307, 11.71], [8.066, 5.465, 8.855], [3.97, 2.872, 13.016], [8.487, 0.374, 11.702], [8.619, 6.443, 6.302], [5.19, 9.317, 8.188], [2.451, 5.576, 8.612], [8.099, 9.102, 5.968], [5.545, 3.971, 21.845], [4.076, 7.471, 23.232], [2.78, 2.224, 23.607], [9.263, 9.027, 19.209], [5.222, 9.221, 23.658], [5.974, 8.856, 16.256], [4.527, 0.503, 17.96], [8.075, 3.972, 21.655], [4.125, 7.722, 17.749], [6.662, 5.721, 22.136], [1.411, 2.224, 22.132], [1.669, 2.262, 19.946], [7.132, 4.037, 17.58], [9.817, 3.878, 18.339], [1.412, 9.223, 22.13], [0.548, 5.578, 18.428], [10.473, 2.221, 23.659], [3.104, 0.521, 19.539], [8.149, 8.674, 14.903], [2.781, 9.226, 23.605], [2.779, 5.727, 23.606], [4.075, 0.471, 23.235], [5.767, 2.186, 18.154], [4.194, 5.794, 19.465], [3.193, 3.975, 19.549], [4.141, 9.207, 19.724], [10.258, 2.67, 16.198], [1.381, 7.512, 18.251], [5.554, 9.329, 18.163], [2.825, 7.473, 21.648], [1.651, 9.336, 19.993], [5.22, 5.72, 23.658], [1.798, 0.559, 17.919], [8.03, 5.724, 23.612], [6.944, 1.991, 19.843], [8.88, 4.234, 16.545], [0.295, 3.973, 21.846], [6.826, 9.197, 19.863], [0.296, 7.473, 21.845], [10.474, 9.223, 23.658], [9.326, 7.472, 23.238], [7.056, 0.402, 17.758], [9.838, 0.886, 18.645], [5.833, 5.546, 18.192], [0.386, 7.774, 14.104], [0.474, 9.474, 18.293], [4.074, 3.97, 23.236], [8.076, 0.472, 21.653], [9.636, 6.212, 19.55], [8.032, 2.224, 23.613], [8.077, 7.471, 21.654], [0.628, 2.325, 18.095], [1.792, 5.648, 20.038], [6.663, 2.223, 22.138], [6.749, 5.872, 19.952], [7.572, 5.672, 15.283], [4.261, 2.236, 19.702], [2.825, 0.473, 21.649], [5.547, 0.473, 21.846], [9.328, 0.471, 23.236], [0.297, 0.472, 21.842], [1.411, 5.724, 22.132], [2.974, 7.508, 19.551], [5.222, 2.222, 23.662], [6.663, 9.222, 22.135], [8.121, 0.374, 19.509], [5.549, 7.472, 21.845], [9.325, 3.972, 23.239], [8.031, 9.225, 23.611], [8.132, 7.354, 19.585], [2.823, 3.973, 21.651], [10.473, 5.723, 23.66], [8.581, 3.563, 14.465], [6.872, 0.304, 15.114], [9.91, 9.206, 14.679], [4.177, 3.794, 15.412], [1.927, 3.968, 17.947], [9.412, 0.497, 14.512], [1.165, 2.642, 13.533], [4.62, 7.677, 13.261], [5.006, 6.069, 16.089], [4.586, 3.896, 17.86], [2.255, 3.163, 12.174], [10.236, 2.112, 14.417], [0.814, 7.144, 15.715], [3.472, 8.503, 15.317], [7.203, 7.09, 17.717], [7.18, 7.478, 15.851], [4.755, 7.516, 11.528], [2.43, 6.277, 16.056], [5.599, 2.259, 16.021], [10.159, 5.836, 16.532]]}, "structure_after_r2SCAN": {"cell_angstrom": [10.5, 10.5, 29.0], "elements": "O O O O O O O O O Si O O Si Si O Si Si Si O O O O O O O Si O O O O O Si O O O O O O O O O O Si Si Si O Si O O O Si O O O Si Si O O Si Si Si O Si O Si Si O O Si O Si Si O Hf O O O O O O O Hf Hf O O O Hf Hf O Hf O O O Hf Hf O Hf O O O Hf O O O O O O Hf O O O O Hf O O Hf O Hf Hf O O O O Hf O Hf O O O O O Hf O Hf Hf O Hf Hf O Hf O Hf O O O Nd Ga Nd O O O O O O Ga Ga Ga O O Ga Ga O O O", "tags": "10010001001010111010110111011000110111100011001000000010111011111011000022212112122111212112221111111212121121222111112212211211122222122122212211111111111111111111", "positions_angstrom": [[2.176, 2.409, 10.499], [7.977, 2.748, 6.965], [0.426, 9.484, 7.547], [5.068, 10.362, 13.896], [2.584, 2.646, 5.837], [4.185, 0.449, 6.298], [9.515, 9.741, 5.36], [1.55, 5.735, 9.908], [2.039, 4.202, 7.864], [7.746, 1.691, 8.16], [1.998, 7.728, 11.493], [6.371, 1.012, 7.703], [2.555, 1.111, 9.622], [0.568, 9.525, 5.921], [0.074, 8.949, 16.332], [5.324, 5.096, 9.78], [1.463, 6.178, 11.457], [9.56, 9.828, 8.335], [6.39, 10.29, 10.397], [1.297, 8.131, 5.423], [8.518, 6.235, 10.159], [4.17, 0.854, 9.667], [8.597, 4.931, 5.723], [8.61, 8.186, 11.909], [7.545, 2.085, 9.738], [5.314, 3.209, 12.252], [0.085, 3.268, 6.335], [8.001, 5.689, 12.621], [5.723, 6.318, 10.749], [8.351, 9.051, 7.579], [9.152, 0.88, 8.165], [5.559, 10.349, 6.956], [5.01, 3.86, 10.812], [10.419, 6.139, 11.89], [2.138, 6.81, 7.599], [1.899, 10.269, 10.326], [9.635, 9.345, 9.844], [6.042, 4.201, 13.423], [2.75, 9.757, 12.898], [9.245, 4.48, 8.307], [2.243, 1.184, 7.99], [7.773, 6.522, 7.674], [8.913, 6.605, 11.662], [3.993, 9.203, 13.809], [9.147, 3.828, 6.799], [1.614, 5.299, 5.54], [7.535, 4.802, 13.842], [8.038, 7.598, 5.338], [1.598, 0.23, 5.588], [6.657, 4.666, 8.934], [1.607, 3.85, 6.345], [4.051, 5.562, 8.857], [10.165, 6.702, 6.703], [6.602, 9.758, 5.817], [7.161, 1.088, 10.961], [1.216, 6.734, 6.264], [0.241, 9.708, 12.166], [6.364, 1.968, 12.087], [4.974, 9.952, 9.671], [2.69, 1.112, 6.42], [3.708, 7.286, 16.098], [2.325, 5.089, 12.276], [9.328, 9.555, 11.401], [4.189, 8.866, 10.521], [1.779, 9.355, 11.677], [8.066, 5.465, 8.855], [3.914, 2.933, 13.02], [8.455, 0.402, 11.679], [8.619, 6.443, 6.302], [5.19, 9.317, 8.188], [2.451, 5.576, 8.612], [8.099, 9.102, 5.968], [5.453, 4.061, 21.733], [3.983, 7.561, 23.121], [2.687, 2.314, 23.496], [9.158, 9.118, 19.09], [5.13, 9.311, 23.546], [5.87, 8.941, 16.173], [4.43, 0.598, 17.858], [7.982, 4.062, 21.543], [4.035, 7.797, 17.644], [6.569, 5.811, 22.024], [1.318, 2.314, 22.021], [1.58, 2.342, 19.84], [7.04, 4.131, 17.495], [9.718, 3.956, 18.248], [1.32, 9.313, 22.018], [0.444, 5.657, 18.336], [10.381, 2.311, 23.547], [3.009, 0.62, 19.424], [8.024, 8.725, 14.832], [2.688, 9.316, 23.493], [2.686, 5.817, 23.495], [3.983, 0.561, 23.123], [5.686, 2.278, 18.05], [4.1, 5.879, 19.36], [3.097, 4.064, 19.436], [4.037, 9.296, 19.615], [10.166, 2.728, 16.111], [1.291, 7.591, 18.132], [5.447, 9.42, 18.071], [2.733, 7.563, 21.536], [1.55, 9.418, 19.877], [5.128, 5.81, 23.546], [1.703, 0.648, 17.801], [7.937, 5.814, 23.5], [6.857, 2.077, 19.728], [8.799, 4.303, 16.465], [0.203, 4.064, 21.734], [6.722, 9.284, 19.765], [0.204, 7.563, 21.733], [10.381, 9.313, 23.546], [9.234, 7.562, 23.126], [6.968, 0.472, 17.652], [9.749, 0.973, 18.566], [5.753, 5.641, 18.112], [0.255, 7.819, 14.032], [0.373, 9.573, 18.191], [3.982, 4.06, 23.124], [7.983, 0.563, 21.542], [9.54, 6.313, 19.455], [7.939, 2.315, 23.501], [7.984, 7.562, 21.542], [0.539, 2.404, 17.994], [1.7, 5.739, 19.931], [6.57, 2.313, 22.026], [6.657, 5.963, 19.852], [7.488, 5.711, 15.205], [4.168, 2.335, 19.593], [2.732, 0.563, 21.537], [5.455, 0.563, 21.734], [9.235, 0.561, 23.125], [0.204, 0.563, 21.73], [1.318, 5.814, 22.02], [2.873, 7.594, 19.436], [5.129, 2.312, 23.551], [6.571, 9.312, 22.023], [8.025, 0.453, 19.403], [5.457, 7.562, 21.733], [9.233, 4.062, 23.128], [7.938, 9.315, 23.499], [8.039, 7.45, 19.482], [2.73, 4.063, 21.54], [10.38, 5.813, 23.548], [8.503, 3.592, 14.385], [6.828, 0.34, 15.117], [9.78, 9.251, 14.61], [4.287, 3.933, 15.291], [1.817, 4.054, 17.854], [9.266, 0.552, 14.472], [0.99, 2.683, 13.399], [4.657, 7.801, 13.24], [4.962, 6.202, 15.95], [4.492, 3.988, 17.73], [2.194, 3.211, 12.152], [10.082, 2.174, 14.326], [0.739, 7.221, 15.64], [3.388, 8.62, 15.228], [7.1, 7.176, 17.62], [7.028, 7.525, 15.744], [4.742, 7.539, 11.516], [2.372, 6.363, 15.937], [5.631, 2.322, 15.933], [10.079, 5.897, 16.438]]}, "notes_on_the_results": {"known_limit": "Where our DFT code holds a lanthanide's 4f shell in the core, it uses pslibrary's PAW files with an added f projector. That projector was set by agreement with VASP, so a repeat in VASP isn't wholly independent. "}, "run_times": ["melt and quench of 2 cells with the learned potential PET-MAD, 64 runs (164 atoms): 2,640 to 5,559 s each on 4 vCPUs (AMD EPYC, Intel Xeon).", "r²SCAN relaxation in our DFT code, 128 runs (164 atoms): 117 to 1,167 s each on 16 vCPUs (AMD EPYC, Intel Xeon).", "HSE06 single point in our DFT code, 4 runs (164 atoms): 481 to 775 s each on 16 vCPUs (AMD EPYC, Intel Xeon)."]}